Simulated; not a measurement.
{"formula": "LaBi3", "space_group": "I4/mmm", "property": "core-level binding energy in X-ray photoemission", "of": {"line": "La 3d5/2"}, "method": {"name": "HSE06 without the valence electrons' spin–orbit coupling, with a core electron lifted to the Fermi level on one atom in a supercell of 36 atoms, and the valence electrons relaxed (ΔSCF)", "program": "dft", "known_error": "In our tests without moments, this calculation in HSE06 put 15 measured lines of elements past Ti too low by 0.4 to 2.8 eV, so only differences between one element's crystals should be set against measurements."}, "notes": ["A real line of La is often split, since a hole can change the filling of the f shell or couple to it, and this gives only one energy for it.", "The energies are the calculation's own, with no measured line to set their scale. In the supercell, the DFT code's search for a lower state of the electrons was off. Satellites, vibrations and surfaces are left out."], "caution": "The crystal's structure or ground state is in some doubt; see the notes after the results.", "structure": {"cell": {"a": 4.712, "c": 11.209}, "sites": [["La", "2a", 0, 0, 0], ["Bi", "2b", 0, 0, 0.5], ["Bi", "4d", 0, 0.5, 0.25]], "relaxed_in": "r²SCAN+rVV10", "starting_structure": "a calculated one from the Alexandria database"}, "values": {"binding_energy_from_the_fermi_level_eV": 827.11, "counted_from": "the Fermi level"}, "ground_state": {"method": "r²SCAN+rVV10", "program": "dft", "energy_above_hull_meV_per_atom": 56, "magnetic_order": "none"}, "notes_on_the_results": {"notes": ["The same calculation in plain r²SCAN gives 829.13 eV. Part of that difference is the core's own, and alike in all of the element's crystals.", "The remaining notes are on the crystal's structure and ground state.", "Another structure of this formula, one from the Materials Project in space group Pm-3m, lies 28 meV per atom below the crystal."]}, "run_times": {"this_property": ["HSE06 single point (4 atoms, 243 k-points): 14 s on 16 vCPUs (Intel Xeon).", "HSE06 ΔSCF core-level binding energy from a ground state and a spin-polarised core-hole run (36 atoms, 3×3×3 k-mesh): 61 min on 32 vCPUs (Intel Xeon).", "r²SCAN+rVV10 single point (4 atoms, 243 k-points): 4 s on 4 vCPUs (AMD EPYC).", "r²SCAN single point (4 atoms, 243 k-points): 4 s on 4 vCPUs (AMD EPYC).", "r²SCAN ΔSCF core-level binding energy from a ground state and a spin-polarised core-hole run (36 atoms, 3×3×3 k-mesh): 8.7 min on 16 vCPUs (Intel Xeon).", "Together these used 35 vCPU-hours."]}}